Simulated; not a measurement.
{"formula": "Bi12GeO20", "space_group": "I23", "property": "point defect", "of": {"defect": "Pb on Bi's site"}, "method": {"name": "r²SCAN supercell at one k-point, searched from several starting structures in PBEsol, relaxed in VASP, given its energies by single points in our DFT code, corrected for its size, and set against HSE06's band edges", "program": "VASP 6.6.1 for the supercells' structures, with our DFT code for their energies, our DFT code for the band edges and the permittivity, and pydefect 0.10.1 for the correction", "known_error": "Twenty-four acceptors' levels were 0.26 eV from measured ones on average, and mostly too deep; formation energies were 0.5 eV off for Schottky and Frenkel pairs, nearly all in halides, and a like calculation of neutral oxygen vacancies was 0.8 eV off. All those tests but the oxygen vacancies' had VASP's energies for the supercells, and not our DFT code's. The cells weren't relaxed again in our DFT code, which would usually change the energies only slightly. A capture's relaxation and emission peak are more sensitive to that."}, "notes": ["Charges from +1 to −1 were calculated, in a supercell of 66 atoms whose images lie 10.2 Å apart. There, at one mean-value k-point, away from Γ, VASP relaxed seven defect structures with PBEsol, and then, with r²SCAN, the best at each charge that the defect held. A relaxation stops, often at its first step in the second functional, once it is predicted to gain under 4 meV more in the first or 8 meV in the second, and that gain is counted. One that runs out of steps may have up to 50 meV left. The size correction (after Kumagai and Oba) uses a static permittivity of 37.", "Spin–orbit coupling is left out, and could move a level in the 6p shell of Pb by half an eV or more, though hardly one in its 6s shell.", "Only the nearest neighbours are listed, so longer bonds may be left out. In such a compound of Bi, HSE06's gap may be too wide as well as too narrow, and the levels' depths err with it. The edges' error also passes into the formation energies of charged states, and of those with a shallow or localised carrier.", "The remaining notes are on the crystal's structure and ground state.", "With spin–orbit coupling a gap in r²SCAN is usually too narrow, so it needn't be nearer the real one than the gap without."], "caution": "The crystal's structure or ground state is in some doubt; see the notes after the results.", "structure": {"cell": {"a": 10.191}, "sites": [["Bi", "24f", 0.0165, 0.1762, 0.6813], ["Ge", "2a", 0, 0, 0], ["O", "8c", 0.1004, 0.1004, 0.1004], ["O", "8c", 0.3049, 0.3049, 0.3049], ["O", "24f", 0.0127, 0.3663, 0.2514]], "relaxed_in": "r²SCAN", "starting_structure": "a measured one from the Crystallography Open Database"}, "values": {"host_band_gap_eV": 3.62, "stable_charges": [1, -1], "further_charges_may_be_stable": true, "transition_levels": [{"charges": "+1/-1", "above_valence_band_eV": 0.99, "below_conduction_band_eV": 2.63}], "formation_energy_with_fermi_level_at_valence_band_top_eV": {"+1": 0.06, "0": 1.15, "-1": 2.04}, "formation_energy_with_fermi_level_in_mid_gap_eV": 0.23, "growth_for_these_energies": {"favours_the_defect": "most", "chemical_potentials_from_elements_at_0_K_eV": {"Pb": -1.4, "Bi": -1.62}, "in_equilibrium_with": ["O₂ gas at 1000 K and 1 bar", "solid Bi₄Ge₃O₁₂ from the Materials Project", "solid PbO from the Materials Project"]}, "capture_of_a_carrier": {"charge_before": 0, "captures": "electron", "zero_phonon_line_eV": 2.73, "relaxation_energy_eV": 0.79, "mean_phonon_energy_meV": 48, "huang_rhys_factor": 16.2, "classical_barrier_to_nonradiative_capture_eV": 1.2, "emission_peak_if_radiative_eV": 1.94, "emission_width_at_300_K_eV": 0.54}}, "ground_state": {"method": "r²SCAN", "program": "our DFT code", "energy_above_hull_meV_per_atom": 0, "magnetic_order": "none"}, "notes_on_the_results": {"notes": ["Aligned by the mean electrostatic potential, HSE06's valence-band top lies 0.51 eV below r²SCAN's, and its conduction-band bottom 0.20 eV above r²SCAN's, whose gap is 2.91 eV with the supercell's settings. These values leave out spin–orbit coupling, which narrows the ground state's gap by 0.32 eV. Unless it is said below, a deep level stays put while those edges move, so its depth changes by that edge's shift.", "The formation energies and levels are from single points in our DFT code with r²SCAN, at the same k-point, on the structures that VASP relaxed: the perfect cell's and the defect's at charges of +1, 0 and −1, and also as the trapped hole distorts it. The elements' energies are our DFT code's too, as the chemical potentials are. The structures, the spins, the orbitals that decide which states count and the relaxation that follows a capture are VASP's. So are r²SCAN's own gap and band edges above.", "The level (+1/−1) takes more than one electron at once, but there the charge 0 lies 0.10 eV higher, so near that a negative U isn't shown.", "At a charge of −1, it has 3 O at 2.22 to 2.38 Å, where Bi had 3 O at 2.08 to 2.22 Å. At a charge of +1, it has 5 O at 2.08 to 2.29 Å, where Bi had 3 O at 2.08 to 2.22 Å.", "At a charge of 0 the defect can capture an electron from the conduction-band bottom, which frees 2.73 eV. The atoms then move, by 3.7 amu^½ Å in mass-weighted distance, and give 0.79 eV to phonons, so the emission peaks at 1.94 eV. Of that relaxation, 0.28 eV is the correction for the cell's size, mostly for the ions' polarisation beyond it. The motion and its forces are only those within the cell. By the forces that set off that motion, the phonons' mean energy is 48 meV, and so the Huang–Rhys factor is 16. That makes the band 0.46 eV wide at half its height in the cold, and 0.54 eV at 300 K. The two states' parabolas cross 1.2 eV up, which is the classical barrier to capture without light. Any error in HSE06's gap passes into these energies. This capture is at the level (0/−1), 0.89 eV above the valence-band top and 2.73 eV below the conduction-band bottom. That isn't among the levels above, since the state at a charge of 0 misses being stable by 0.10 eV where it comes nearest. In that state, with one unpaired electron and 56% of the atoms' spin on one Pb and two O, it has 5 O at 2.15 to 2.57 Å, where Bi had 5 O at 2.08 to 2.64 Å. Stiff modes rule the phonons' mean energy, so the Huang–Rhys factor is a lower bound. In our tests in GaN, this method's emission peaks were 0.15 to 0.9 eV too low.", "O₂ is taken as no richer than at 1000 K and 1 bar, and all else is at 0 K. With the Fermi level less than 1.58 eV below the conduction-band bottom its energy is below zero, so it would form until it had pushed the Fermi level back.", "The remaining notes are on the crystal's structure and ground state.", "The ground state's band edges weren't searched for again with spin–orbit coupling, so its gap with that may be too wide.", "Without spin–orbit coupling, a wide gap in r²SCAN of an oxide of Bi is typically within about 10% of the measured edge of absorption."]}, "run_times": {"this_property": ["Our DFT code, r²SCAN single point, 6 runs: from 18 s (66 atoms, 1 k-point) to 71 s (66 atoms, 1 k-point, spin-polarised) on 4 vCPUs (Intel Xeon), summing to 4.4 min.", "Our DFT code, HSE06 single point with band energies (33 atoms, 3×3×3 k-mesh, bands at 2 k-points): 2.7 min on 16 vCPUs (Intel Xeon).", "Our DFT code, r²SCAN single point with band energies, 2 runs (33 atoms, 32 k-points): 27 s (bands at 4 k-points) and 1.9 min (bands at 12 k-points) on 4 vCPUs.", "Our DFT code, r²SCAN DFPT Γ-point phonons, permittivity and Born charges with their ground state (33 atoms, 3×3×3 k-mesh, further k-points of its own for the field's response): 2.0 min on 16 vCPUs (AMD EPYC).", "pydefect, finite-size charge corrections, 18 runs: 2 to 4 s each on 4 vCPUs (AMD EPYC), summing to 53 s.", "Its runs, timed or not, include those on the perfect crystal, and any on an element, but not those behind its hull of competing phases."]}}